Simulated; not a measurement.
{"formula": "Nd3Tl", "space_group": "Pm-3m", "property": "relaxed structure and formation energy", "method": {"name": "r²SCAN", "program": "our DFT code", "known_error": "On compounds of trivalent lanthanides with 4f in the core in our tests, it missed measured volumes by 1.5% and five formation enthalpies by 0.1 eV per atom on average. Its competing phases and elements may have used one too. Put on one zero, their energies agreed within 0.13 meV per atom in nine of ten, but about one magnetic run in fifty ended in another state."}, "notes": ["A learned potential took the relaxation's first steps, and DFT finished it. No distortion of lower symmetry was looked for, except any that an order of spins or orbitals brings, so the crystal may be unstable against one.", "The values with spin–orbit coupling rest on a further run, with no atom moved and the spins started along c. All the others leave it out. In our tests on six compounds, our DFT code and VASP differed by 0.01 eV per atom on average in the coupling's effect on the formation energy. The coupling's change in the states at the Fermi level is from a coarse mesh of k-points, which in our tests left it up to 0.06 per eV per atom off.", "The hull is built from a list of measured and predicted phases of these elements, in the same method. Most of those were relaxed by a learned potential and then loosely by DFT, which in a few left the potential's cell as it was.", "The states at the Fermi level are averaged over about 0.1 eV.", "The formation energy is relative to double hcp Nd and hcp Tl.", "Nd is calculated as trivalent, with its 4f electrons held in the core, so their moment and levels are left out. Its PAW file is pslibrary's, regenerated with an added f projector that was set by agreement with VASP.", "Holding 4f in the core leaves false steps in formation energy from one lanthanide to the next. The energy above the hull mostly cancels these steps. A frozen 4f shell overstates the lanthanides' contraction. In our r²SCAN tests against measured cells, insulators' volumes were typically 2% too large with Pr or Nd and 1 to 2% too small with Dy to Tm, against 0.5% too large with Y, La or Lu.", "Its values with spin–orbit coupling are our DFT code's without it, plus the changes that VASP finds in r²SCAN, since our DFT code can't add it with our PAW files that hold 4f electrons in the core."], "caution": "Some of these results are doubtful; see the notes after them.", "values": {"formation_energy_eV_per_atom": -0.293, "energy_above_hull_meV_per_atom": 11, "band_gap_eV": 0.0, "states_at_fermi_level_per_eV_per_atom": 0.92, "unenhanced_sommerfeld_coefficient_mJ_per_K2_per_mol_of_atoms": 2.16, "density_g_per_cm3": 8.53, "volume_Å3_per_atom": 31.02, "magnetic_order_without_4f_moments": "ferromagnetic", "kind_of_order_is_decided_in_this_method": false, "net_moment_without_4f_moments_μB_per_formula_unit": 1.22, "formation_energy_with_spin_orbit_eV_per_atom": -0.309, "band_gap_with_spin_orbit_eV": 0.0, "states_at_fermi_level_with_spin_orbit_per_eV_per_atom": 0.94, "dimensions_of_bonding": 3, "is_polar": false, "nearest_neighbours_Å": {"Nd–Nd": 3.53, "Nd–Tl": 3.53}, "neighbours": {"Nd": "8 Nd at 3.53 Å and 4 Tl at 3.53 Å [cuboctahedron]", "Tl": "12 Nd at 3.53 Å [cuboctahedron]"}, "lowest_mixture_of_other_formulas": [{"formula": "Nd5Tl3", "space_group": "I4/mcm", "share_of_atoms": 0.667, "formation_energy_eV_per_atom": -0.456, "structure_is_from": "the Materials Project"}, {"formula": "Nd", "share_of_atoms": 0.333}], "energy_above_that_mixture_meV_per_atom": 11}, "measured": ["Measured at an unlisted temperature: a = 4.922 Å (Delfino et al., Journal of the Less-Common Metals 59, 69, 1978; COD 1523454). The relaxed volume is 4.1% larger.", "Measured: volume 29.81 Å³/atom (diffraction).", "Measured: volume 30.03 Å³/atom (diffraction)."], "structure": {"cell": {"a": 4.988}, "sites": [["Nd", "3c", 0, 0.5, 0.5], ["Tl", "1a", 0, 0, 0]], "relaxed_in": "r²SCAN", "before_relaxation": {"source": "a measured one from the Crystallography Open Database", "space_group": "Pm-3m", "cell": {"a": 4.922}, "sites": [["Nd", "3c", 0, 0.5, 0.5], ["Tl", "1a", 0, 0, 0]]}}, "notes_on_the_results": {"notes": ["Its only moments lie outside the 4f shells of Nd. The real crystal's order would be set by the 4f moments, which are left out.", "Only estimates put some other structures of this formula higher, so one may still be lower. They rest partly on a stored DFT result in VASP's r²SCAN, shifted by a fit to the scale of our DFT code's r²SCAN, and partly on a structure that a learned potential relaxed, and DFT didn't. The nearest are in space groups P6_3/mmc and I4/mmm, and are estimated to lie about 15 and 40 meV per atom higher.", "The relaxed crystal is itself among the listed phases, one from the Materials Project, and the Materials Project or the COD lists a sample in its space group.", "The magnetic order is undecided, since the lowest states are too close to rank with confidence. DFT often gives a metal weak moments, outside its 4f shells, that the real one lacks, so this one's may not be real."]}, "run_times": {"relaxation_and_ground_state": ["Our DFT code, r²SCAN single point, 6 runs: from 5 s (4 atoms, 256 k-points, light settings) to 18 s (8 atoms, 128 k-points, spin-polarised, light settings) on 4 vCPUs (AMD EPYC), summing to 64 s.", "Our DFT code, r²SCAN single point (8 atoms, 1,024 k-points, spin-polarised): 26 s on 16 vCPUs (AMD EPYC).", "Our DFT code, r²SCAN relaxation (4 atoms, 500 k-points, spin-polarised, 4 steps): 14 s on 4 vCPUs (AMD EPYC).", "Our DFT code, r²SCAN relaxation, 3 runs (spin-polarised, 4 steps): from 11 s (4 atoms, 2,048 k-points) to 38 s (8 atoms, 1,024 k-points) on 16 vCPUs (AMD EPYC), summing to 66 s.", "Our DFT code, r²SCAN single point (8 atoms, 128 k-points, spin-polarised, light settings): 33 s on 4 vCPUs (AMD EPYC).", "Our DFT code, r²SCAN single point with band energies (4 atoms, 2,048 k-points, bands at 100 k-points, spin-polarised): 23 s on 4 vCPUs (AMD EPYC)."]}}